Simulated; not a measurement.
{"formula": "SrTa2O6", "space_group": "P-31m", "property": "spin–orbit splittings at the band edges", "method": {"name": "r²SCAN with spin–orbit coupling", "program": "dft", "known_error": "In our tests on 11 semiconductors with no atom heavier than tellurium, r²SCAN's split-off energies were typically 5% under the measured ones (in Carrier and Wei, arXiv:cond-mat/0403409), while its gaps are usually too narrow, and its spin splittings have had only one test against measurement (Sakano et al., arXiv:1205.3005)."}, "notes": ["The bands, and so the gap, were made self-consistent with spin–orbit coupling, with no atom moved.", "The crystal has an inversion, which with time reversal keeps every level twofold, so no band's spins are split.", "The remaining notes are on the crystal's structure and ground state.", "In a wide-gap oxide of Ti, V, Nb, Ta, Mo or W, the gap in r²SCAN is typically 0 to 15% below the measured edge of absorption, by our tests."], "caution": "Some of these results are doubtful; see the notes after them.", "structure": {"cell": {"a": 5.314, "c": 5.305}, "sites": [["Sr", "1a", 0, 0, 0], ["Ta", "2d", "1/3", "2/3", 0.5], ["O", "6k", 0.3817, 0, 0.2934]], "relaxed_in": "r²SCAN", "starting_structure": "a calculated one from the Alexandria database"}, "values": {"r²SCAN_gap_without_the_coupling_eV": 4.95, "r²SCAN_gap_with_the_coupling_eV": 4.9, "valence_top_at": "Γ", "conduction_bottom_at": "M", "valence_spin_splitting_meV": 0, "valence_spin_splitting_coefficient_α_eV_Å": 0, "conduction_spin_splitting_meV": 0, "conduction_spin_splitting_coefficient_α_eV_Å": 0}, "measured": ["Measured on SrTa2O6 (Pnma): band gap 4.4 eV (powder, diffuse-reflection absorption spectroscopy).", "Measured on SrTa2O6 (phase not stated): band gap 4.4 eV (powder).", "Measured on SrTa2O6 (orthorhombic, Pnma): band gap 4.4 eV."], "ground_state": {"method": "r²SCAN", "program": "dft", "energy_above_hull_meV_per_atom": 36, "magnetic_order": "none"}, "notes_on_the_results": {"notes": ["Without the coupling, the valence edge at Γ has three levels within 184 meV. With it, the second pair of levels there lies 136 meV lower than the first, and the third 323 meV lower. The closest fit to one threefold level has a split-off energy of 218 meV. That doesn't count as a value, since without the coupling another level lies only 259 meV beyond them, and may be among those pairs.", "Without the coupling, the conduction edge isn't a threefold level that lies clear of the other bands, so it gets no split-off energy.", "The remaining notes are on the crystal's structure and ground state.", "The crystal lies 36 meV per atom above another structure of this formula, a measured one (COD 1534928) in space group Pnma."]}, "run_times": {"this_property": ["r²SCAN+SOC single point with band energies (9 atoms, 81 k-points, with a search for the band edges over many further k-points): 7 s on 16 vCPUs (AMD EPYC)."]}}